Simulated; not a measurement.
{"formula": "CaIr2Sb2", "space_group": "P4/nmm", "property": "Mössbauer parameters", "of": {"nucleus": "193Ir"}, "method": {"name": "r²SCAN", "program": "dft", "known_error": "These runs use's own PAW data, which differ from the ground state's."}, "notes": ["Spin–orbit coupling is left out, which can move the gradients at and beside Ir and Sb. In our tests it moved some heavy elements' by next to nothing, and Bi's in Bi₂Se₃ by over half."], "structure": {"origin_choice": 2, "cell": {"a": 4.433, "c": 10.822}, "sites": [["Ca", "2c", 0.25, 0.25, 0.2452], ["Ir", "2a", 0.75, 0.25, 0], ["Ir", "2c", 0.25, 0.25, 0.6274], ["Sb", "2b", 0.75, 0.25, 0.5], ["Sb", "2c", 0.25, 0.25, 0.8648]], "relaxed_in": "r²SCAN", "starting_structure": "a calculated one from the Alexandria database"}, "values": {"sites": {"Ir1": {"isomer_shift_mm_per_s": -1.24, "quadrupole_splitting_mm_per_s": -1.29, "Vzz_1e21_V_per_m2": -8.34, "asymmetry": 0, "Vzz_axis": "along c"}, "Ir2": {"isomer_shift_mm_per_s": 0.04, "quadrupole_splitting_mm_per_s": -1.52, "Vzz_1e21_V_per_m2": -9.85, "asymmetry": 0, "Vzz_axis": "along c (towards a neighbouring Sb)"}}, "mean_isomer_shift_mm_per_s": -0.6}, "ground_state": {"method": "r²SCAN", "program": "dft", "energy_above_hull_meV_per_atom": 78, "magnetic_order": "none"}, "notes_on_the_results": {"notes": ["The parameters are for atoms at rest. Velocities are for the γ ray of 73 keV. The splitting has the sign of eQVzz, for the ground level's tabulated quadrupole moment Q of +751 mb (Stone, IAEA, INDC(NDS)-0833, 2021). A site's number counts its element's sites in the structure's order.", "By Löwdin's projections in the DFT code, Ir1's d orbitals hold 8.24 electrons, and dxy + dx²−y² − (dxz + dyz)/2 − dz² is −0.19, with z along the axis of Vzz; Ir2's d orbitals hold 8.31 electrons, and dxy + dx²−y² − (dxz + dyz)/2 − dz² is −0.13, with z along the axis of Vzz. These counts move charge from anions to cations, so they compare only between sites with like neighbours, and to about 0.03 electron. A positive imbalance makes Vzz more positive, but uneven p orbitals, which aren't counted, often outweigh it.", "The isomer shift is against Ir metal, from the density at the nucleus by a straight line that is fitted to the measured shifts of 7 sites. So few sites make the known error itself unsure, and five of them are complex ions, which we calculated in salts of our own choice."]}, "run_times": {"this_property": ["r²SCAN single point with electric field gradients (10 atoms, 1,960 k-points): 62 s on 4 vCPUs (Intel Xeon).", "r²SCAN single point with electric field gradients on a coarser k-mesh as a check (10 atoms, 864 k-points): 49 s on 4 vCPUs (Intel Xeon).", "r²SCAN single point (10 atoms, 384 k-points): 25 s on 4 vCPUs (AMD EPYC).", "Together these used 9.1 vCPU-minutes."]}}